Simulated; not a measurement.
{"formula": "ZnFeAs2O7", "space_group": "P2_1/c", "property": "altermagnetism and spin splitting", "method": {"name": "r²SCAN+U (U = 2.5 eV on Fe)", "program": "dft", "known_error": "Its classing of a given order agreed with a second analysis for all 137 antiferromagnets in our tests, so it is as sure as the calculated order and structure."}, "notes": ["The remaining notes are on the crystal's structure and ground state.", "In our tests on oxides, the gap in r²SCAN with a U missed measured ones by 0.5 eV on average, and was about as often too wide as too narrow.", "r²SCAN+U can choose the wrong magnetic order, or give one to a crystal that really has none."], "values": {"is_altermagnet": false, "largest_spin_moment_within_a_sphere_μB": 3.37, "best_other_order_less_best_altermagnet_meV_per_magnetic_atom": -0.9}, "structure": {"cell": {"a": 7.259, "b": 8.601, "c": 9.548, "beta": 114.86}, "sites": [["Zn", "4e", 0.233, 0.0644, 0.1166], ["Fe", "4e", 0.2939, 0.0591, 0.6653], ["As", "4e", 0.0463, 0.7387, 0.7285], ["As", "4e", 0.4814, 0.7319, 0.0372], ["O", "4e", 0.0153, 0.5892, 0.6076], ["O", "4e", 0.0915, 0.5948, 0.162], ["O", "4e", 0.1398, 0.2496, 0.7121], ["O", "4e", 0.2492, 0.6749, 0.8952], ["O", "4e", 0.3575, 0.2422, 0.5481], ["O", "4e", 0.456, 0.5984, 0.6148], ["O", "4e", 0.4785, 0.0816, 0.3418]], "relaxed_in": "r²SCAN+U (U = 2.5 eV on Fe)", "starting_structure": "a calculated one from the Materials Project"}, "ground_state": {"method": "r²SCAN+U", "program": "dft", "energy_above_hull_meV_per_atom": 19, "magnetic_order": "antiferromagnetic"}, "notes_on_the_results": {"notes": ["In the calculated order, spins are opposed in all of the Fe–Fe pairs at 4.23 Å and in all at 5.10 Å. The real crystal's pattern can be another.", "It isn't an altermagnet, since an inversion takes one spin's atoms to the other's, which makes the two spins' bands the same at every k-point. Of the orders that were searched, the best altermagnet lies 0.9 meV per Fe higher. That compares the best order of each sort on the structure and k-points of the search's rougher runs, and so leaves out what each gains by relaxing."]}}